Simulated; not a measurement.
{"formula": "Ba6SbB3S12", "space_group": "P2_1/c", "property": "a calculation that gave no result", "of": "relaxed structure and ground state", "method": {"name": "r²SCAN", "program": "ABINIT 10.8.3", "in_general": "The crystal is relaxed with density functional theory in ABINIT, a plane-wave PAW code, using r²SCAN, a meta-GGA functional, with spin. DFT starts from a learned potential's guess (PET-MAD or PET-OMat) where that lies near the starting structure, and from the starting structure too where the guess goes far. A few collinear magnetic orders are tried wherever a moment survives, and the relaxation keeps the starting symmetry unless such an order lowers it. All this is at 0 K, for perfectly ordered crystals, without zero-point energy, spin–orbit coupling, a Hubbard U or long-range dispersion forces. ABINIT's PAW files are the JTH set, which was made with PBE."}, "notes": ["Its times may leave out other runs that it had begun."], "structure": {"relaxed_in": null, "starting_structure": "a measured one from the Crystallography Open Database", "before_relaxation": {"space_group": "P2_1/c", "cell": {"a": 12.925, "b": 21.139, "c": 8.419, "beta": 101.74}, "sites": [["Ba", "4e", 0.0126, 0.159, 0.3737], ["Ba", "4e", 0.1091, 0.6313, 0.6559], ["Ba", "4e", 0.2638, 0.0829, 0.0563], ["Ba", "4e", 0.2687, 0.0124, 0.5466], ["Ba", "4e", 0.3694, 0.6373, 0.403], ["Ba", "4e", 0.4865, 0.667, 0.9672], ["Sb", "4e", 0.2602, 0.2471, 0.2368], ["B", "4e", 0.0562, 0.0051, 0.7679], ["B", "4e", 0.2359, 0.7206, 0.0245], ["B", "4e", 0.4715, 0.5309, 0.734], ["S", "4e", 0.0785, 0.0196, 0.2357], ["S", "4e", 0.0914, 0.0843, 0.7092], ["S", "4e", 0.1116, 0.2049, 0.0375], ["S", "4e", 0.1332, 0.7378, 0.3924], ["S", "4e", 0.1647, 0.5492, 0.3426], ["S", "4e", 0.2311, 0.6351, 0.0287], ["S", "4e", 0.2633, 0.1532, 0.4149], ["S", "4e", 0.3364, 0.5559, 0.7263], ["S", "4e", 0.3461, 0.7396, 0.6566], ["S", "4e", 0.4083, 0.2063, 0.1268], ["S", "4e", 0.4335, 0.4127, 0.3144], ["S", "4e", 0.4939, 0.5497, 0.2012]]}}, "notes_on_the_results": {"notes": ["The electrons did not reach self-consistency."]}, "run_times": {"this_calculation": ["The learned potential PET-MAD, first guess at the structure, which DFT may not use (88 atoms): 20 s on 4 vCPUs (AMD EPYC).", "ABINIT, r²SCAN single point (88 atoms, 4 k-points, spin-polarised, light settings): 2.5 h on 16 vCPUs (Intel Xeon).", "The learned potential PET-OMat, finite-difference Hessian to precondition DFT's relaxation (88 atoms): 60 s on 4 vCPUs (AMD EPYC).", "ABINIT, r²SCAN relaxation, with its SCF unconverged (88 atoms, 4 k-points): 2.4 h on 32 vCPUs (AMD EPYC).", "ABINIT, r²SCAN relaxation, with its SCF unconverged (88 atoms, 4 k-points): 4.1 h on 16 vCPUs (AMD EPYC).", "ABINIT, check of an input that wasn't run, unfinished: 2 s on 16 vCPUs (AMD EPYC).", "Together these used 181 vCPU-hours."]}}